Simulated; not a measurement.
{"material": "amorphous Hf₀.₇Ti₀.₃O₂ on Ge", "family": "amorphous insulators on silicon, germanium and other cubic channels", "design": {"channel": "Ge", "host": "Hf", "guest": "Ti", "share": 0.3, "nitrogen": 0}, "what": "one periodic stack of amorphous Hf₀.₇Ti₀.₃O₂ and Ge(001), with two interfaces", "formula": "Hf28Ti12Ge88O96", "method": "A stack is periodic, with two abrupt interfaces on Ge(001), and has no native oxide, interlayer, hydrogen or fixed charge. The insulator has just enough extra anions to take the electrons of the faces' cut bonds. The insulator was melted and quenched between the faces by the learned potential PET-MAD, with every mass set to 25 u, under restraints that keep the channel whole, its back bonds free of anions, the anions apart and the film unpolarised. Then r²SCAN relaxed it for up to about eight steps at one k-point, with the channel's inner planes held, and lined up the two sides by the potentials at their atoms. The insulator's edges are medians over 6 cells of the glass alone, which PET-MAD quenched and r²SCAN relaxed. They are from PBE0 with 1/ε∞ of exact exchange, in one snapshot of PET-MAD's zero-point and 300 K vibrations. The channel's edges are HSE06's at r²SCAN's lattice, with the valence edge raised as spin–orbit coupling raises r²SCAN's. The code is our DFT code, but for the channel's lattice and spin–orbit shift and the glass's ε∞, which are VASP's.", "check_against_measurements": {"summary": "This method failed its check, against internal photoemission from one group on 12 channels and photoemission from seven groups on silicon. Between channels, a change in the insulator's conduction edge over the channel's valence edge was 0.68 eV off (root mean square), where 0.5 was allowed and predicting no change gives 0.70. A change of insulator was 0.69 eV off for electrons, against 0.64, and 0.87 for holes, against 0.92. Without silica, both were about twice as far off as predicting no change. Against internal photoemission, the conduction edges of insulators other than silica lay 0.5 eV too low on silicon, on average, and 0.5 eV too high on germanium. Barriers for holes were 0.7 eV too high on average, and Al₂O₃'s and HfO₂'s on silicon 0.9 to 2.3 eV too high. Nine of the alloy channels weren't compared, SiGe among them. The channel's gap, which the barrier for electrons subtracts, is unchecked, as are the density, the permittivity and the bonds.", "properties": {}}, "caveats": ["The potential feels no long-range field, and it sets where the ions near the interface end up, and so the interface's dipole. Melting eight pairs again in r²SCAN moved their mean barriers by up to 0.7 eV, and the standard errors leave that out.", "A stack has a gap if r²SCAN gives it over 0.3 eV at its one k-point. The others are averaged in, and the mean is unsound if they are the majority.", "By our own rule, a cell is partly crystallised if its cations' strongest Bragg peak is over half a perfect crystal's. Glassy ones have 0.15 to 0.4 of it, and some lie between.", "The hybrid's gaps of these glasses can miss those of real films by about 2 eV either way. Silica's is 9.9 eV against a measured 8.9 (Afanas'ev and Stesmans, 2000)."], "against_photoemission": "This very pair wasn't compared. In the check's HfO₂ on Ge, the insulator's conduction edge over the channel's valence edge is 0.52 eV above one group's measured value, and the barrier for holes is within 0.1 eV of what follows from that group's gap of the insulator. This design may miss by another amount.", "this_stack": {"electron_barrier_ev": 1.374, "hole_barrier_ev": 3.3, "r2scan_gap_at_one_k_point_ev": 0.847}, "mean_of_all_stacks": {"electron_barrier_ev": 1.881, "hole_barrier_ev": 2.792, "percent_with_a_gap": 90.0}, "partly_crystallised": false, "strongest_bragg_peak_of_the_cations": 0.364, "mean_atom_of_the_channel_faces": {"bonds_to_insulator_anions": 2.188, "bonds_to_insulator_cations": 0.0, "bonds_along_the_face": 0.0, "share_with_under_four_bonds": 0.0}, "largest_force_left_ev_angstrom": 0.038, "quench_ps": 13.8, "structure_from_learned_potential": {"lattice_angstrom": [[11.361, 0.0, 0.0], [0.0, 11.361, 0.0], [0.0, 0.0, 30.21]], "sites_fractional": [["Ge", 0.0295, 0.0163, 0.4724], ["Ge", 0.2211, 0.2362, 0.4654], ["Ge", 0.9832, 0.4694, 0.4719], ["Ge", 0.2899, 0.7667, 0.473], ["Ge", 0.4864, 0.9863, 0.4707], ["Ge", 0.7657, 0.2598, 0.4703], ["Ge", 0.5184, 0.5206, 0.4723], ["Ge", 0.7266, 0.7365, 0.4705], ["Ge", 0.1157, 0.3725, 0.419], ["Ge", 0.3736, 0.1264, 0.4248], ["Ge", 0.1361, 0.8723, 0.4267], ["Ge", 0.3822, 0.6239, 0.4225], ["Ge", 0.6225, 0.3724, 0.426], ["Ge", 0.879, 0.1177, 0.4257], ["Ge", 0.6214, 0.8741, 0.4223], ["Ge", 0.8798, 0.6268, 0.4286], ["Ge", 0.9935, 0.2445, 0.3749], ["Ge", 0.2521, 0.9995, 0.3771], ["Ge", 0.0029, 0.7509, 0.3797], ["Ge", 0.2494, 0.501, 0.3773], ["Ge", 0.4989, 0.2508, 0.3779], ["Ge", 0.75, 0.9995, 0.3778], ["Ge", 0.4997, 0.7502, 0.3748], ["Ge", 0.7515, 0.5012, 0.3792], ["Ge", 0.125, 0.125, 0.329], ["Ge", 0.375, 0.375, 0.329], ["Ge", 0.125, 0.625, 0.329], ["Ge", 0.375, 0.875, 0.329], ["Ge", 0.625, 0.125, 0.329], ["Ge", 0.875, 0.375, 0.329], ["Ge", 0.625, 0.625, 0.329], ["Ge", 0.875, 0.875, 0.329], ["Ge", 0.0, 0.0, 0.282], ["Ge", 0.25, 0.25, 0.282], ["Ge", 0.0, 0.5, 0.282], ["Ge", 0.25, 0.75, 0.282], ["Ge", 0.5, 0.0, 0.282], ["Ge", 0.75, 0.25, 0.282], ["Ge", 0.5, 0.5, 0.282], ["Ge", 0.75, 0.75, 0.282], ["Ge", 0.125, 0.375, 0.235], ["Ge", 0.375, 0.125, 0.235], ["Ge", 0.125, 0.875, 0.235], ["Ge", 0.375, 0.625, 0.235], ["Ge", 0.625, 0.375, 0.235], ["Ge", 0.875, 0.125, 0.235], ["Ge", 0.625, 0.875, 0.235], ["Ge", 0.875, 0.625, 0.235], ["Ge", 0.0, 0.25, 0.188], ["Ge", 0.25, 0.0, 0.188], ["Ge", 0.0, 0.75, 0.188], ["Ge", 0.25, 0.5, 0.188], ["Ge", 0.5, 0.25, 0.188], ["Ge", 0.75, 0.0, 0.188], ["Ge", 0.5, 0.75, 0.188], ["Ge", 0.75, 0.5, 0.188], ["Ge", 0.125, 0.125, 0.141], ["Ge", 0.375, 0.375, 0.141], ["Ge", 0.125, 0.625, 0.141], ["Ge", 0.375, 0.875, 0.141], ["Ge", 0.625, 0.125, 0.141], ["Ge", 0.875, 0.375, 0.141], ["Ge", 0.625, 0.625, 0.141], ["Ge", 0.875, 0.875, 0.141], ["Ge", 0.0042, 0.9976, 0.0913], ["Ge", 0.2569, 0.2431, 0.0944], ["Ge", 0.0027, 0.5014, 0.0943], ["Ge", 0.2473, 0.7537, 0.0904], ["Ge", 0.5025, 0.0008, 0.0922], ["Ge", 0.7552, 0.2443, 0.0929], ["Ge", 0.5002, 0.502, 0.0929], ["Ge", 0.7504, 0.7507, 0.0947], ["Ge", 0.137, 0.3791, 0.0519], ["Ge", 0.3721, 0.1139, 0.043], ["Ge", 0.1364, 0.8873, 0.0389], ["Ge", 0.3805, 0.6335, 0.0446], ["Ge", 0.6275, 0.3693, 0.049], ["Ge", 0.8772, 0.1203, 0.0434], ["Ge", 0.6321, 0.8766, 0.0465], ["Ge", 0.8855, 0.6367, 0.0491], ["Ge", 0.0359, 0.2328, 0.0087], ["Ge", 0.2864, 0.9802, 0.9813], ["Ge", 0.9814, 0.7774, 0.9954], ["Ge", 0.2732, 0.4848, 0.0028], ["Ge", 0.4833, 0.2681, 0.0024], ["Ge", 0.7659, 0.9801, 0.9949], ["Ge", 0.5114, 0.7569, 0.9961], ["Ge", 0.7403, 0.5204, 0.0098], ["O", 0.2685, 0.3368, 0.5059], ["O", 0.2746, 0.5036, 0.5848], ["O", 0.544, 0.0654, 0.8766], ["O", 0.3915, 0.8559, 0.97], ["O", 0.1835, 0.9665, 0.9315], ["O", 0.5058, 0.6449, 0.6487], ["Hf", 0.6774, 0.6334, 0.9214], ["O", 0.406, 0.6125, 0.8329], ["O", 0.5382, 0.716, 0.7698], ["O", 0.0214, 0.2959, 0.9528], ["O", 0.6573, 0.6327, 0.8524], ["Ti", 0.7018, 0.1117, 0.7326], ["O", 0.6605, 0.2723, 0.7239], ["O", 0.2416, 0.4483, 0.6793], ["O", 0.5527, 0.0352, 0.5199], ["O", 0.3094, 0.7145, 0.6259], ["O", 0.5843, 0.0922, 0.6897], ["O", 0.7993, 0.7134, 0.7706], ["O", 0.857, 0.3819, 0.4792], ["Ti", 0.5909, 0.169, 0.5492], ["O", 0.4528, 0.4989, 0.5234], ["Hf", 0.4749, 0.9164, 0.9087], ["O", 0.7727, 0.2588, 0.9571], ["O", 0.7952, 0.3899, 0.7823], ["O", 0.75, 0.8052, 0.5213], ["O", 0.6503, 0.5619, 0.7116], ["O", 0.2644, 0.8605, 0.7017], ["O", 0.847, 0.104, 0.7119], ["O", 0.3419, 0.3765, 0.8687], ["O", 0.2727, 0.2273, 0.7817], ["Hf", 0.111, 0.1413, 0.9222], ["O", 0.3971, 0.3943, 0.993], ["Hf", 0.3021, 0.3287, 0.73], ["O", 0.8404, 0.6938, 0.8966], ["Ti", 0.4372, 0.7633, 0.8177], ["Hf", 0.9132, 0.9553, 0.8954], ["O", 0.9038, 0.5604, 0.7102], ["Hf", 0.934, 0.7284, 0.6625], ["O", 0.1699, 0.5659, 0.8568], ["O", 0.1417, 0.1242, 0.6345], ["Hf", 0.1006, 0.5248, 0.5808], ["Hf", 0.4971, 0.5411, 0.7505], ["O", 0.305, 0.7719, 0.7843], ["O", 0.4916, 0.4274, 0.6219], ["Hf", 0.6718, 0.9917, 0.8296], ["O", 0.0037, 0.4764, 0.9009], ["Ti", 0.9677, 0.6465, 0.7634], ["O", 0.8792, 0.7781, 0.5999], ["Hf", 0.6724, 0.7861, 0.7303], ["O", 0.3697, 0.9419, 0.6328], ["Ti", 0.7893, 0.7051, 0.8337], ["O", 0.1359, 0.2767, 0.7058], ["Hf", 0.0276, 0.8431, 0.5712], ["O", 0.9833, 0.9431, 0.5198], ["O", 0.9492, 0.0752, 0.9383], ["O", 0.5222, 0.8323, 0.5846], ["Hf", 0.3486, 0.8205, 0.5728], ["O", 0.2206, 0.5104, 0.9496], ["O", 0.033, 0.5861, 0.6414], ["O", 0.535, 0.8531, 0.6886], ["O", 0.051, 0.8576, 0.6411], ["O", 0.0581, 0.827, 0.8758], ["O", 0.6711, 0.0262, 0.9519], ["Hf", 0.2257, 0.6021, 0.7965], ["O", 0.7912, 0.5031, 0.9519], ["Hf", 0.3949, 0.2029, 0.8957], ["O", 0.073, 0.6866, 0.5578], ["Ti", 0.2097, 0.2658, 0.6388], ["Hf", 0.149, 0.8689, 0.7519], ["O", 0.1248, 0.1322, 0.4909], ["O", 0.0861, 0.3731, 0.624], ["O", 0.7815, 0.068, 0.8744], ["Ti", 0.6932, 0.3145, 0.8162], ["O", 0.0387, 0.4644, 0.5253], ["O", 0.557, 0.2883, 0.864], ["Hf", 0.1796, 0.4088, 0.8988], ["O", 0.6454, 0.6374, 0.9908], ["O", 0.3888, 0.0533, 0.9388], ["O", 0.1412, 0.1274, 0.9909], ["O", 0.9295, 0.6177, 0.8252], ["Hf", 0.4919, 0.4623, 0.8599], ["O", 0.5575, 0.1579, 0.6105], ["Hf", 0.6733, 0.1804, 0.9133], ["O", 0.1769, 0.9716, 0.8043], ["Ti", 0.3693, 0.3746, 0.549], ["O", 0.3631, 0.2298, 0.678], ["O", 0.1955, 0.9138, 0.5803], ["O", 0.7788, 0.3118, 0.8703], ["O", 0.5744, 0.4391, 0.7995], ["O", 0.2881, 0.7091, 0.5265], ["O", 0.6931, 0.388, 0.6555], ["Hf", 0.1479, 0.1554, 0.8172], ["O", 0.703, 0.6124, 0.6015], ["Hf", 0.053, 0.4486, 0.6881], ["O", 0.4681, 0.406, 0.7085], ["O", 0.7023, 0.9443, 0.6131], ["Hf", 0.0176, 0.6495, 0.8885], ["O", 0.382, 0.8875, 0.4962], ["O", 0.7698, 0.7686, 0.6784], ["O", 0.0367, 0.6945, 0.9518], ["Hf", 0.5431, 0.2734, 0.6675], ["O", 0.003, 0.7763, 0.723], ["O", 0.5215, 0.2397, 0.9458], ["Ti", 0.3942, 0.7725, 0.6775], ["O", 0.2545, 0.2606, 0.9306], ["O", 0.3315, 0.4733, 0.771], ["O", 0.6233, 0.6288, 0.4874], ["Hf", 0.8754, 0.3663, 0.9225], ["Hf", 0.7031, 0.7872, 0.5834], ["O", 0.8007, 0.8696, 0.8424], ["O", 0.0481, 0.0427, 0.8656], ["O", 0.5579, 0.5098, 0.9156], ["Hf", 0.5496, 0.9823, 0.6366], ["Ti", 0.0053, 0.1609, 0.7187], ["O", 0.4879, 0.2707, 0.5308], ["O", 0.0087, 0.1735, 0.7757], ["O", 0.6855, 0.1557, 0.7968], ["O", 0.0963, 0.5313, 0.7526], ["O", 0.2668, 0.0981, 0.8669], ["Ti", 0.1885, 0.9262, 0.8691], ["O", 0.0959, 0.0173, 0.7133], ["O", 0.3056, 0.2753, 0.5932], ["O", 0.5695, 0.776, 0.9356], ["O", 0.6799, 0.9497, 0.7609], ["O", 0.096, 0.7294, 0.791], ["Hf", 0.1909, 0.964, 0.649], ["Hf", 0.3594, 0.5375, 0.6426], ["O", 0.368, 0.6402, 0.71], ["O", 0.3394, 0.8511, 0.8708], ["O", 0.9238, 0.3281, 0.6997], ["O", 0.8656, 0.8704, 0.966], ["Ti", 0.6213, 0.5356, 0.6414], ["Hf", 0.7765, 0.4168, 0.7163], ["O", 0.5521, 0.8623, 0.8441], ["O", 0.0961, 0.2676, 0.8669], ["O", 0.7307, 0.2139, 0.5246]]}, "structure_after_r2scan": {"lattice_angstrom": [[11.361, 0.0, 0.0], [0.0, 11.361, 0.0], [0.0, 0.0, 30.21]], "sites_fractional": [["Ge", 0.0273, 0.0172, 0.4711], ["Ge", 0.219, 0.2338, 0.4646], ["Ge", 0.9788, 0.4673, 0.4708], ["Ge", 0.284, 0.7673, 0.4709], ["Ge", 0.4823, 0.9839, 0.4699], ["Ge", 0.7642, 0.2625, 0.4696], ["Ge", 0.5159, 0.5224, 0.4716], ["Ge", 0.7233, 0.7345, 0.4693], ["Ge", 0.1141, 0.3715, 0.4191], ["Ge", 0.3736, 0.1269, 0.4249], ["Ge", 0.1326, 0.874, 0.4258], ["Ge", 0.3798, 0.6246, 0.4224], ["Ge", 0.6199, 0.3728, 0.4264], ["Ge", 0.8772, 0.1199, 0.4259], ["Ge", 0.62, 0.8737, 0.4222], ["Ge", 0.8788, 0.6272, 0.4287], ["Ge", 0.993, 0.2441, 0.3743], ["Ge", 0.2523, 0.9995, 0.3765], ["Ge", 0.0015, 0.7502, 0.3785], ["Ge", 0.2481, 0.5, 0.3766], ["Ge", 0.4989, 0.2508, 0.377], ["Ge", 0.7495, 0.9998, 0.3771], ["Ge", 0.4988, 0.7497, 0.3743], ["Ge", 0.7507, 0.5004, 0.379], ["Ge", 0.125, 0.125, 0.329], ["Ge", 0.375, 0.375, 0.329], ["Ge", 0.125, 0.625, 0.329], ["Ge", 0.375, 0.875, 0.329], ["Ge", 0.625, 0.125, 0.329], ["Ge", 0.875, 0.375, 0.329], ["Ge", 0.625, 0.625, 0.329], ["Ge", 0.875, 0.875, 0.329], ["Ge", 0.0, 0.0, 0.282], ["Ge", 0.25, 0.25, 0.282], ["Ge", 0.0, 0.5, 0.282], ["Ge", 0.25, 0.75, 0.282], ["Ge", 0.5, 0.0, 0.282], ["Ge", 0.75, 0.25, 0.282], ["Ge", 0.5, 0.5, 0.282], ["Ge", 0.75, 0.75, 0.282], ["Ge", 0.125, 0.375, 0.235], ["Ge", 0.375, 0.125, 0.235], ["Ge", 0.125, 0.875, 0.235], ["Ge", 0.375, 0.625, 0.235], ["Ge", 0.625, 0.375, 0.235], ["Ge", 0.875, 0.125, 0.235], ["Ge", 0.625, 0.875, 0.235], ["Ge", 0.875, 0.625, 0.235], ["Ge", 0.0, 0.25, 0.188], ["Ge", 0.25, 0.0, 0.188], ["Ge", 0.0, 0.75, 0.188], ["Ge", 0.25, 0.5, 0.188], ["Ge", 0.5, 0.25, 0.188], ["Ge", 0.75, 0.0, 0.188], ["Ge", 0.5, 0.75, 0.188], ["Ge", 0.75, 0.5, 0.188], ["Ge", 0.125, 0.125, 0.141], ["Ge", 0.375, 0.375, 0.141], ["Ge", 0.125, 0.625, 0.141], ["Ge", 0.375, 0.875, 0.141], ["Ge", 0.625, 0.125, 0.141], ["Ge", 0.875, 0.375, 0.141], ["Ge", 0.625, 0.625, 0.141], ["Ge", 0.875, 0.875, 0.141], ["Ge", 0.0031, 0.9985, 0.0913], ["Ge", 0.2547, 0.2437, 0.0945], ["Ge", 0.0008, 0.5024, 0.0946], ["Ge", 0.2462, 0.7532, 0.0908], ["Ge", 0.5008, 0.002, 0.0925], ["Ge", 0.7527, 0.2459, 0.0933], ["Ge", 0.4992, 0.5017, 0.0929], ["Ge", 0.7483, 0.7506, 0.0948], ["Ge", 0.1323, 0.3781, 0.0515], ["Ge", 0.3677, 0.1128, 0.0431], ["Ge", 0.1291, 0.8816, 0.0387], ["Ge", 0.3767, 0.6314, 0.0443], ["Ge", 0.624, 0.3676, 0.0478], ["Ge", 0.8734, 0.1209, 0.0438], ["Ge", 0.6278, 0.8756, 0.0464], ["Ge", 0.8795, 0.6333, 0.0482], ["Ge", 0.0308, 0.2316, 0.0089], ["Ge", 0.2709, 0.9818, 0.9832], ["Ge", 0.9745, 0.7728, 0.9954], ["Ge", 0.2684, 0.4824, 0.0032], ["Ge", 0.4757, 0.2673, 0.0034], ["Ge", 0.764, 0.9791, 0.9962], ["Ge", 0.5026, 0.7592, 0.9966], ["Ge", 0.7313, 0.5211, 0.0098], ["O", 0.2658, 0.3328, 0.5061], ["O", 0.2669, 0.5021, 0.5847], ["O", 0.5307, 0.06, 0.8789], ["O", 0.3797, 0.8552, 0.9717], ["O", 0.1688, 0.9623, 0.9316], ["O", 0.4995, 0.639, 0.6468], ["Hf", 0.6627, 0.6292, 0.9214], ["O", 0.3907, 0.6089, 0.8335], ["O", 0.5263, 0.7111, 0.7695], ["O", 0.0108, 0.2934, 0.9528], ["O", 0.6431, 0.6314, 0.852], ["Ti", 0.6875, 0.1073, 0.7327], ["O", 0.6449, 0.2682, 0.7233], ["O", 0.23, 0.4462, 0.679], ["O", 0.5442, 0.0342, 0.5201], ["O", 0.3031, 0.7099, 0.6247], ["O", 0.5739, 0.0864, 0.6887], ["O", 0.7883, 0.7125, 0.7707], ["O", 0.8494, 0.3872, 0.4819], ["Ti", 0.5865, 0.1681, 0.5482], ["O", 0.4472, 0.4992, 0.5226], ["Hf", 0.4541, 0.9115, 0.909], ["O", 0.761, 0.2572, 0.9577], ["O", 0.7813, 0.3815, 0.782], ["O", 0.7455, 0.8061, 0.5202], ["O", 0.6403, 0.5565, 0.7117], ["O", 0.2525, 0.8545, 0.7006], ["O", 0.8339, 0.1007, 0.7135], ["O", 0.3284, 0.3732, 0.8699], ["O", 0.2611, 0.2241, 0.7813], ["Hf", 0.098, 0.1371, 0.9217], ["O", 0.3906, 0.3921, 0.992], ["Hf", 0.2901, 0.3252, 0.7293], ["O", 0.8271, 0.6864, 0.8965], ["Ti", 0.4249, 0.7577, 0.8168], ["Hf", 0.8979, 0.9542, 0.8954], ["O", 0.8915, 0.5532, 0.7113], ["Hf", 0.9247, 0.7276, 0.6608], ["O", 0.1564, 0.5606, 0.8568], ["O", 0.1331, 0.1207, 0.6339], ["Hf", 0.0928, 0.5215, 0.5803], ["Hf", 0.4866, 0.5364, 0.7488], ["O", 0.2929, 0.7669, 0.7832], ["O", 0.4836, 0.4226, 0.6195], ["Hf", 0.656, 0.9877, 0.8298], ["O", 0.9907, 0.4737, 0.902], ["Ti", 0.9557, 0.6429, 0.7627], ["O", 0.8692, 0.7778, 0.5989], ["Hf", 0.6612, 0.7822, 0.7299], ["O", 0.3609, 0.9374, 0.6321], ["Ti", 0.7766, 0.7012, 0.8337], ["O", 0.125, 0.2737, 0.7054], ["Hf", 0.0183, 0.8413, 0.5699], ["O", 0.9806, 0.9422, 0.5184], ["O", 0.9345, 0.075, 0.9379], ["O", 0.5131, 0.8275, 0.5835], ["Hf", 0.339, 0.8173, 0.571], ["O", 0.2108, 0.5063, 0.9504], ["O", 0.0195, 0.5816, 0.6415], ["O", 0.5258, 0.8487, 0.6873], ["O", 0.0402, 0.8567, 0.6402], ["O", 0.0409, 0.8238, 0.8755], ["O", 0.6704, 0.0246, 0.9531], ["Hf", 0.2131, 0.5971, 0.7967], ["O", 0.7781, 0.4996, 0.9517], ["Hf", 0.382, 0.1999, 0.8967], ["O", 0.0648, 0.684, 0.559], ["Ti", 0.2004, 0.2629, 0.6373], ["Hf", 0.138, 0.8641, 0.7514], ["O", 0.1247, 0.1298, 0.4908], ["O", 0.0768, 0.3698, 0.6235], ["O", 0.7672, 0.0657, 0.8734], ["Ti", 0.6782, 0.3097, 0.8163], ["O", 0.0393, 0.4625, 0.5239], ["O", 0.5417, 0.2842, 0.864], ["Hf", 0.1659, 0.4051, 0.9002], ["O", 0.6356, 0.6368, 0.9906], ["O", 0.3725, 0.0504, 0.9398], ["O", 0.1309, 0.1219, 0.9904], ["O", 0.9171, 0.6137, 0.8246], ["Hf", 0.4771, 0.4576, 0.8593], ["O", 0.5509, 0.1544, 0.6097], ["Hf", 0.6621, 0.1759, 0.9144], ["O", 0.1628, 0.9676, 0.8042], ["Ti", 0.3657, 0.375, 0.5484], ["O", 0.3532, 0.225, 0.6782], ["O", 0.1866, 0.9091, 0.5804], ["O", 0.7642, 0.3083, 0.8707], ["O", 0.561, 0.435, 0.7991], ["O", 0.2769, 0.7091, 0.5246], ["O", 0.6833, 0.3828, 0.6552], ["Hf", 0.1375, 0.1512, 0.817], ["O", 0.6977, 0.6089, 0.6003], ["Hf", 0.0412, 0.4448, 0.6878], ["O", 0.4545, 0.4057, 0.7054], ["O", 0.6935, 0.9385, 0.6127], ["Hf", 0.0043, 0.6456, 0.8882], ["O", 0.3758, 0.8866, 0.4951], ["O", 0.7615, 0.764, 0.6789], ["O", 0.0281, 0.6917, 0.9511], ["Hf", 0.5328, 0.2681, 0.6663], ["O", 0.994, 0.7707, 0.7221], ["O", 0.5102, 0.2334, 0.9468], ["Ti", 0.3844, 0.7702, 0.6759], ["O", 0.2412, 0.2568, 0.9313], ["O", 0.3211, 0.4701, 0.7704], ["O", 0.6221, 0.6274, 0.4886], ["Hf", 0.8624, 0.3626, 0.9226], ["Hf", 0.6944, 0.7837, 0.5812], ["O", 0.7839, 0.8652, 0.8433], ["O", 0.034, 0.0392, 0.8655], ["O", 0.5442, 0.5058, 0.9149], ["Hf", 0.5409, 0.9787, 0.6348], ["Ti", 0.9945, 0.1567, 0.7183], ["O", 0.4849, 0.2715, 0.53], ["O", 0.9987, 0.1702, 0.7751], ["O", 0.6669, 0.1514, 0.7967], ["O", 0.0853, 0.5269, 0.7524], ["O", 0.2542, 0.0951, 0.867], ["Ti", 0.1718, 0.9212, 0.8693], ["O", 0.0849, 0.0133, 0.713], ["O", 0.3002, 0.2742, 0.5934], ["O", 0.5544, 0.773, 0.9355], ["O", 0.667, 0.9447, 0.761], ["O", 0.0843, 0.7252, 0.7912], ["Hf", 0.1815, 0.9604, 0.6482], ["Hf", 0.3525, 0.5317, 0.6427], ["O", 0.3618, 0.6368, 0.7082], ["O", 0.321, 0.8459, 0.8711], ["O", 0.9127, 0.3232, 0.6992], ["O", 0.8611, 0.8689, 0.9667], ["Ti", 0.6138, 0.5303, 0.6389], ["Hf", 0.7651, 0.4113, 0.716], ["O", 0.5335, 0.8606, 0.8437], ["O", 0.0851, 0.2634, 0.8666], ["O", 0.7257, 0.2105, 0.5231]]}, "definitions": "The barrier for holes is the channel's valence edge less the insulator's, and that for electrons is the insulator's conduction edge less the channel's. By our own rule, the glass's valence edge passes over one filled level for every 20 anions, which in oxides usually puts it 0.2 to 0.7 eV under the highest, and with nitrogen can put it further. Its conduction edge passes over up to as many empty levels that are spread over fewer than ten atoms.", "run_times": ["r²SCAN and HSE06 on the channel's crystal in our DFT code (8 atoms): 44 s on 16 vCPUs (Intel Xeon).", "melt, quench and vibrations of the glass with PET-MAD, 6 runs (99 atoms): 1,071 to 1,687 s each on 4 vCPUs (AMD EPYC, Intel Xeon).", "r²SCAN relaxation of the glass in our DFT code, 6 runs (99 atoms): 210 to 593 s each on 16 vCPUs (AMD EPYC).", "levels of the glass in our DFT code, once with HSE06 and twice with dielectric-dependent PBE0, 6 runs (99 atoms): 359 to 707 s each on 16 vCPUs (AMD EPYC, Intel Xeon).", "melt and quench of the insulator on the channel with PET-MAD, 10 runs (224 atoms): 594 to 1,054 s each on 16 vCPUs (AMD EPYC, Intel Xeon).", "r²SCAN relaxation of the stack in our DFT code, 10 runs (224 atoms): 370 to 899 s each on 16 vCPUs (AMD EPYC, Intel Xeon)."]}